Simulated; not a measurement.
{"formula": "ZrFeNi", "space_group": "Imma", "property": "magnetic ground state among collinear orders", "method": {"name": "r²SCAN", "program": "dft", "known_error": "On metals of V to Ni other than oxides and halides in our tests, it told rightly whether a magnet has a net moment or is an antiferromagnet in 82 of 96, made strong magnets' net moments 14% too large on average, and gave moments to 13 of 22 that have no magnetic order. Its competing phases and elements may have used any of our builds. Put on one zero, their energies agreed within 0.13 meV per atom in nine of ten, but about one magnetic run in fifty ended in another state."}, "notes": ["The moments are spins alone, and a site's is that within a sphere whose radius is about 0.4 of its atom's shortest bond.", "r²SCAN puts the magnetic metals Cr, Fe and Co too low in energy beside many of their compounds, so one that has been made can seem unstable, most of all where that element is among its competing phases.", "Plain r²SCAN's moments in the antiferromagnetic metals that we tested were about right where the measured ones are large, but 1 to 2 μB too high where those are about 2 μB or less. Plain r²SCAN also gives moments, small or large, to many metals that have no magnetic order."], "caution": "Some of these results are doubtful; see the notes after them.", "structure": {"cell": {"a": 4.886, "b": 5.003, "c": 7.05}, "sites": [["Zr", "4e", 0, 0.25, 0.622], ["Fe", "4c", 0.25, 0.25, 0.25], ["Ni", "4a", 0, 0, 0]], "relaxed_in": "r²SCAN", "starting_structure": "a calculated one from the Alexandria database"}, "values": {"magnetic_order": "antiferromagnetic", "kind_of_order_is_decided_in_this_method": true, "net_moment_μB_per_formula_unit": 0.0, "site_moments_μB": {"Zr": [0.17, -0.17], "Fe": [2.57, -2.57], "Ni": [0.5, -0.5, 0.0]}, "list_of_orders": [{"order": "the ground state's order (spins opposed in none of the Fe–Fe pairs at 2.44 Å, half at 4.33 Å and all at 7.07 Å)", "energy_meV_per_magnetic_atom": -8.7}, {"order": "parallel spins on Fe with Zr opposed", "energy_meV_per_magnetic_atom": 0}, {"order": "spins opposed in none of the Fe–Fe pairs at 2.44 Å, 1/4 at 4.33 Å and half at 7.07 Å", "energy_meV_per_magnetic_atom": 3.7}, {"order": "spins opposed in none of the Fe–Fe pairs at 2.44 Å, half at 4.33 Å and none at 7.07 Å", "energy_meV_per_magnetic_atom": 11.5}, {"order": "spins opposed in all of the Fe–Fe pairs at 2.44 Å, none at 4.33 Å and none at 7.07 Å", "energy_meV_per_magnetic_atom": 209}]}, "ground_state": {"method": "r²SCAN", "program": "dft", "energy_above_hull_meV_per_atom": 79}, "notes_on_the_results": {"notes": ["By their coarse meshes of k-points, the list's energies can be several meV off.", "Spins are parallel out to 2.44 Å, and opposed in half of the Fe–Fe pairs at 4.32 Å and in none at 4.89 Å. The spins form alternating (011) layers, 4.1 Å apart.", "This is the lowest state found from 13 collinear starts. The list's distances and energies, per Fe, are from rougher runs with fewer k-points, on the structure relaxed from parallel spins. With the two compared states relaxed and with the full k-points, this state lies 10.5 meV per Fe below the state whose large Fe spins are parallel. The list leaves out further states, from +76 up.", "In its magnetic order, a distortion strains the crystal by up to 0.3%, which is averaged out in the structure that is given."]}}